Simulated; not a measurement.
{"formula": "La2RhGa8", "space_group": "P4/mmm", "property": "plasma frequency and Fermi velocity", "method": {"name": "r²SCAN", "program": "The DFT code and BoltzTraP2 26.3.1", "known_error": "In our tests on 28 metals, its plasma frequencies missed the measured ones by 13% in the median and were mostly too high, most of all in the magnets Fe and FeSn, at 1.7 and 2.6 times the measured."}, "notes": ["BoltzTraP2 interpolated the bands from 594 irreducible k-points. The sums over the Fermi surface are at 300 K, without spin–orbit coupling. The plasma frequency is Drude's, unscreened. All electrons are taken to have one mean free path λ, which isn't calculated. Correlations that make electrons heavier are left out."], "structure": {"cell": {"a": 4.409, "c": 11.528}, "sites": [["La", "2g", 0, 0, 0.3041], ["Rh", "1a", 0, 0, 0], ["Ga", "2e", 0, 0.5, 0.5], ["Ga", "2h", 0.5, 0.5, 0.2938], ["Ga", "4i", 0, 0.5, 0.1142]], "relaxed_in": "r²SCAN", "starting_structure": "a calculated one from the Alexandria database"}, "values": {"plasma_frequency_eV": 4.68, "rms_fermi_velocity_1e5_m_per_s": 7.1, "resistivity_times_mean_free_path_1e-16_ohm_m2": 16.7, "lowest_plasma_frequency_eV": 2.94, "highest_plasma_frequency_eV": 5.34, "resistivity_times_mean_free_path_along_best_axis_1e-16_ohm_m2": 13.0, "resistivity_times_mean_free_path_along_worst_axis_1e-16_ohm_m2": 38.3}, "ground_state": {"method": "r²SCAN", "program": "dft", "energy_above_hull_meV_per_atom": 125, "magnetic_order": "none"}, "notes_on_the_results": {"notes": ["The plasma frequency is 5.34 eV in the ab plane and 2.94 along c, with a root mean square of 4.68. On their own k-mesh, these sums have 0.34 states per eV and atom at the Fermi level.", "The resistivity times λ is 13.0 × 10⁻¹⁶ Ω m² in the ab plane and 38.3 along c, with a harmonic mean of 16.7."]}, "run_times": {"this_property": ["r²SCAN single point with band energies (11 atoms, 196 k-points, bands at 45 k-points): 21 s on 4 vCPUs (Intel Xeon).", "r²SCAN single point with band energies, 6 runs (11 atoms, 196 k-points): from 11 s (bands at 105 k-points) to 18 s (bands at 320 k-points) on 16 vCPUs, summing to 88 s.", "BoltzTraP2, band interpolation and Boltzmann transport, 4 runs (11 atoms): from 4 s (5 bands, 45 irreducible k-points) to 7 s (6 bands, 594 irreducible k-points) on 4 vCPUs (Intel Xeon), summing to 20 s.", "Together these used 26 vCPU-minutes."]}}